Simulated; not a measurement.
{"material": "amorphous SiO₂/largely crystalline HfO₂ with an oxide layer of 75% Gd and 25% Th", "family": "dipole layers between amorphous silica and largely crystalline hafnia", "design": {"dopant": "Gd", "codopant": "Th", "share": 25}, "added_cations_1e14_per_cm2": {"Gd": 5.44, "Th": 1.81}, "method": "Learned potentials made this structure. NEP89 quenched the two films, and PET-MAD relaxed them, and then, with every mass set to 25 u, melted the middle of the stack at 5000 K, held it at 3200 K for 4.5 ps, cooled it to 1400 K in 9 ps and then to 100 K, and relaxed it. r²SCAN in VASP at 420 eV (PAW, Γ point, dipole correction) then relaxed it for up to 12 steps, towards 0.12 eV/Å. Atoms tagged 0 stayed where the potentials put them, and those tagged 2 moved as one body. A threshold shift is the vacuum step of a blank, which is the same stack with a layer of HfO₂, less this stack's. The learned potential is poor for open 4f shells, so it melted Y in place of Gd, and only the DFT relaxation tells the two apart. There Gd is trivalent, with its 4f electrons held in the core, so their levels are left out of the gap. Our DFT code has no PAW file of Eu, Gd or Yb with 4f in the core, so VASP calculated these cells. The undoped ones are our DFT code's.", "check_against_measurements": "This method missed its check: for six elements, differences between mean shifts were 0.32 V off, where 0.25 was allowed and predicting no change gives 0.44. That supports a large change's direction, and not its size. The other quantities are unchecked. Measured with Gd alone, in other stacks: about −0.35 V from a cap of unknown dose, though +0.11 V without the gate's silicon overlayer (Caraveo-Frescas et al., Applied Physics Letters, 2012). No measured shift was compared for Th.", "limits": "There is no silicon channel, gate metal or fixed charge, and the layer was put at the interface by hand. The potentials have no explicit long-range electrostatics. PET-MAD's energies favour large dipoles more than r²SCAN's do, so it probably exaggerates differences between layers. The slab's free faces can set its gap. The melt's height is fixed by an assumed volume for each oxide, which the added thickness mostly repeats.", "note": "This is one small glass. Its step scatters from glass to glass by 0.6 to 1.2 V, depending on the layer, so only the mean of many is a prediction. A state's shares are of its weight inside VASP's PAW spheres, and another division would give other shares.", "zero_of_the_shifts": "The blank only adds HfO₂ to HfO₂, which should shift nothing, yet its vacuum step lies 0.26 ± 0.05 V from that of the stack with no layer, for an unknown cause. So the zero of these shifts is unsure by about that much, and those from the blank were mostly more negative than the measured ones.", "threshold_shift_of_all_cells_V": {"mean": -0.355, "standard_error": 0.073, "cells": 128, "mean_from_the_stack_with_no_layer": -0.09}, "r2SCAN": {"vacuum_step_hafnia_less_silica_eV": -1.196, "slab_gap_eV": 4.302, "highest_filled_state_shares": {"Si": 0.0, "O": 0.91, "Hf": 0.09, "Gd": 0.0, "Th": 0.0}, "lowest_empty_state_shares": {"Si": 0.0, "O": 0.15, "Hf": 0.73, "Gd": 0.1, "Th": 0.02}, "threshold_shift_V": -1.108, "largest_force_left_eV_per_angstrom": 0.14, "dopants": {"Gd": {"effective_coordination_number": 4.8, "oxygen_bond_angstrom": 2.293, "share_of_its_oxygens_on_Si": 0.5, "share_of_its_oxygens_on_Hf": 0.35}, "Th": {"effective_coordination_number": 5.64, "oxygen_bond_angstrom": 2.32, "share_of_its_oxygens_on_Si": 0.58, "share_of_its_oxygens_on_Hf": 0.42}}, "Si_O_Si_bridges": 41, "oxygens_on_one_Si": 14, "O_O_bonds": 0}, "structure_from_the_learned_potentials": {"cell_angstrom": [10.5, 10.5, 30.0], "elements": "Si O Si Si Si O O Si O O Si O O O O O Si O Si O O O O Si O Si Si O O O O Si O O O Si Si Si O O O Si Si Si Si O Si O O O O O O Si O O Si O O O O O O O O O Si O O Si O O Hf Hf O O O O Hf O Hf O O O O O O O Hf O O O O Hf Hf O O O Hf Hf O O Hf Hf O O O Hf O O O O O O O Hf Hf O Hf O O O O O O O O Hf O Hf O Hf Hf O O Hf O Hf O Hf O Hf Hf O Gd Gd O O Gd O O O Th O Gd O O O Gd O Th Gd O O O", "tags": "000101000001100001110101011000110100001110110110101011000011010011101011212221211122111211212222122122212211221122212211112211121211211221221111111111111111111111111", "positions_angstrom": [[4.517, 4.554, 6.478], [3.075, 4.313, 7.171], [4.161, 9.939, 6.495], [6.901, 3.107, 13.254], [8.043, 7.101, 6.561], [4.648, 0.802, 10.416], [4.951, 3.144, 5.822], [3.866, 0.668, 8.976], [1.1, 3.578, 8.838], [8.564, 9.489, 8.927], [5.426, 1.963, 6.839], [9.305, 9.328, 11.345], [1.35, 1.592, 14.708], [9.339, 2.092, 8.566], [1.422, 2.11, 6.731], [8.844, 5.83, 5.964], [1.598, 0.598, 7.312], [6.482, 9.735, 13.524], [6.037, 1.6, 10.836], [6.697, 8.83, 11.004], [9.036, 8.365, 6.623], [4.357, 4.57, 11.655], [6.899, 2.22, 7.404], [2.599, 5.181, 16.833], [2.257, 0.732, 8.79], [5.801, 4.53, 10.959], [7.962, 9.702, 10.433], [7.51, 6.721, 8.058], [4.508, 1.939, 8.192], [8.569, 0.456, 6.67], [1.408, 8.661, 12.077], [10.321, 8.205, 11.978], [5.689, 4.797, 7.585], [6.054, 3.109, 10.186], [2.621, 10.382, 6.276], [6.006, 6.187, 8.357], [9.541, 4.578, 6.68], [8.461, 1.982, 7.185], [6.32, 7.187, 13.048], [5.944, 5.799, 9.949], [10.24, 6.748, 11.163], [9.264, 9.726, 7.459], [2.936, 4.665, 12.427], [2.742, 9.358, 12.85], [1.624, 3.633, 7.285], [2.651, 0.476, 12.674], [2.691, 1.693, 13.782], [5.227, 0.574, 6.024], [6.944, 4.465, 12.201], [0.638, 4.596, 6.421], [2.63, 3.175, 13.09], [5.017, 7.252, 7.636], [3.272, 6.563, 16.313], [5.894, 8.641, 12.486], [9.304, 4.631, 8.313], [4.519, 5.859, 5.487], [5.155, 7.275, 6.01], [0.322, 10.137, 7.504], [10.298, 5.057, 13.076], [7.38, 0.741, 10.461], [6.736, 7.377, 5.626], [1.294, 5.014, 15.867], [4.384, 8.617, 5.589], [4.37, 9.854, 8.135], [8.411, 2.798, 13.722], [9.875, 3.984, 10.726], [0.208, 5.18, 11.513], [8.979, 3.137, 6.163], [4.215, 8.814, 12.365], [10.008, 3.449, 9.198], [1.778, 4.92, 11.283], [2.796, 5.842, 13.482], [3.633, 2.903, 22.993], [1.895, 6.491, 20.382], [8.876, 1.492, 22.507], [3.635, 1.53, 24.467], [1.886, 4.02, 22.69], [3.622, 2.615, 20.857], [0.134, 2.906, 22.988], [7.046, 0.164, 20.281], [5.445, 1.262, 20.461], [0.262, 8.231, 16.318], [5.382, 1.492, 22.507], [3.631, 6.79, 24.438], [3.636, 3.916, 16.962], [0.127, 7.868, 20.876], [5.249, 2.42, 18.784], [1.888, 9.277, 22.679], [5.458, 6.632, 20.302], [3.597, 5.372, 20.525], [7.134, 4.351, 24.511], [0.2, 5.341, 20.354], [3.63, 4.348, 24.513], [0.137, 8.16, 22.959], [5.382, 5.498, 24.077], [8.882, 4.018, 22.696], [9.214, 0.1, 18.592], [3.639, 9.586, 24.497], [8.886, 0.236, 24.085], [0.087, 9.14, 19.219], [5.381, 4.018, 22.701], [0.136, 4.351, 24.506], [7.136, 8.157, 22.963], [3.696, 3.866, 19.168], [0.133, 6.79, 24.431], [5.379, 6.745, 22.485], [10.19, 2.979, 17.06], [8.813, 6.555, 20.368], [5.391, 9.275, 22.682], [1.886, 6.75, 22.481], [0.146, 0.046, 20.703], [3.646, 7.91, 20.796], [7.131, 1.532, 24.468], [0.138, 9.588, 24.497], [0.136, 1.532, 24.458], [8.812, 1.065, 20.466], [3.638, 8.158, 22.96], [7.131, 6.791, 24.439], [7.123, 3.913, 19.108], [6.02, 3.534, 14.522], [8.974, 5.342, 15.304], [7.013, 2.691, 20.841], [8.878, 6.747, 22.482], [7.14, 9.587, 24.502], [7.113, 7.796, 20.847], [2.03, 5.204, 18.416], [7.286, 3.106, 17.173], [1.885, 5.498, 24.07], [1.893, 2.703, 18.932], [7.131, 2.904, 22.994], [0.188, 2.612, 20.804], [8.678, 1.491, 17.225], [8.883, 5.498, 24.072], [9.732, 7.886, 13.486], [9.711, 0.511, 15.807], [5.389, 0.236, 24.086], [1.889, 1.494, 22.505], [0.085, 3.76, 19.044], [8.886, 9.275, 22.68], [1.889, 0.236, 24.083], [9.088, 7.825, 18.826], [1.857, 1.27, 20.337], [3.424, 9.06, 18.935], [5.063, 7.807, 18.59], [8.149, 6.134, 13.49], [8.068, 9.692, 14.939], [7.352, 7.879, 15.963], [3.728, 9.509, 16.989], [9.053, 6.822, 16.896], [5.426, 5.049, 18.81], [7.029, 0.615, 16.288], [8.83, 5.15, 18.606], [5.37, 2.276, 16.221], [3.721, 0.15, 20.142], [1.42, 10.183, 16.127], [6.131, 1.927, 12.429], [7.167, 5.358, 20.563], [8.841, 2.568, 19.128], [1.413, 6.966, 14.673], [1.631, 10.409, 18.531], [10.294, 3.435, 14.861], [5.042, 7.9, 16.406], [1.777, 7.886, 18.917], [2.421, 8.978, 14.418], [3.901, 1.437, 14.81]]}, "structure_after_r2SCAN": {"cell_angstrom": [10.5, 10.5, 30.0], "elements": "Si O Si Si Si O O Si O O Si O O O O O Si O Si O O O O Si O Si Si O O O O Si O O O Si Si Si O O O Si Si Si Si O Si O O O O O O Si O O Si O O O O O O O O O Si O O Si O O Hf Hf O O O O Hf O Hf O O O O O O O Hf O O O O Hf Hf O O O Hf Hf O O Hf Hf O O O Hf O O O O O O O Hf Hf O Hf O O O O O O O O Hf O Hf O Hf Hf O O Hf O Hf O Hf O Hf Hf O Gd Gd O O Gd O O O Th O Gd O O O Gd O Th Gd O O O", "tags": "000101000001100001110101011000110100001110110110101011000011010011101011212221211122111211212222122122212211221122212211112211121211211221221111111111111111111111111", "positions_angstrom": [[4.517, 4.554, 6.478], [3.075, 4.313, 7.171], [4.161, 9.939, 6.495], [6.772, 3.075, 13.223], [8.043, 7.101, 6.561], [4.597, 0.791, 10.421], [4.951, 3.144, 5.822], [3.866, 0.668, 8.976], [1.1, 3.578, 8.838], [8.564, 9.489, 8.927], [5.426, 1.963, 6.839], [9.144, 9.303, 11.352], [1.226, 1.524, 14.571], [9.339, 2.092, 8.566], [1.422, 2.11, 6.731], [8.844, 5.83, 5.964], [1.598, 0.598, 7.312], [6.351, 9.691, 13.291], [5.982, 1.592, 10.812], [6.557, 8.776, 10.824], [9.036, 8.365, 6.623], [4.244, 4.482, 11.502], [6.899, 2.22, 7.404], [2.373, 5.057, 16.719], [2.257, 0.732, 8.79], [5.728, 4.496, 10.905], [7.852, 9.675, 10.379], [7.51, 6.721, 8.058], [4.508, 1.939, 8.192], [8.569, 0.456, 6.67], [1.242, 8.534, 12.016], [10.141, 8.144, 11.917], [5.689, 4.797, 7.585], [6.036, 3.087, 10.138], [2.621, 10.382, 6.276], [6.006, 6.187, 8.357], [9.541, 4.578, 6.68], [8.461, 1.982, 7.185], [6.058, 7.132, 12.861], [5.92, 5.789, 9.937], [10.052, 6.704, 11.088], [9.264, 9.726, 7.459], [2.841, 4.586, 12.301], [2.591, 9.274, 12.722], [1.624, 3.633, 7.285], [2.434, 0.381, 12.516], [2.539, 1.612, 13.6], [5.227, 0.574, 6.024], [6.829, 4.436, 12.182], [0.638, 4.596, 6.421], [2.469, 3.072, 12.862], [5.017, 7.252, 7.636], [3.07, 6.431, 16.208], [5.713, 8.594, 12.29], [9.304, 4.631, 8.313], [4.519, 5.859, 5.487], [5.155, 7.275, 6.01], [0.322, 10.137, 7.504], [10.28, 5.092, 13.07], [7.309, 0.718, 10.439], [6.736, 7.377, 5.626], [1.054, 4.942, 15.766], [4.384, 8.617, 5.589], [4.37, 9.854, 8.135], [8.273, 2.661, 13.619], [9.818, 3.94, 10.73], [0.105, 5.181, 11.484], [8.979, 3.137, 6.163], [4.044, 8.777, 12.165], [10.008, 3.449, 9.198], [1.679, 4.988, 11.204], [2.775, 5.694, 13.436], [3.344, 2.67, 22.808], [1.625, 6.295, 20.208], [8.587, 1.259, 22.323], [3.346, 1.297, 24.282], [1.596, 3.788, 22.506], [3.351, 2.407, 20.689], [-0.155, 2.673, 22.803], [6.774, -0.006, 20.06], [5.17, 1.07, 20.287], [0.077, 8.152, 16.189], [5.092, 1.259, 22.322], [3.341, 6.557, 24.253], [3.374, 3.76, 16.822], [-0.156, 7.664, 20.7], [4.968, 2.227, 18.612], [1.599, 9.044, 22.494], [5.183, 6.418, 20.138], [3.317, 5.165, 20.384], [6.844, 4.118, 24.326], [-0.06, 5.151, 20.188], [3.34, 4.115, 24.328], [-0.153, 7.927, 22.774], [5.092, 5.266, 23.892], [8.592, 3.784, 22.511], [8.99, -0.064, 18.409], [3.35, 9.353, 24.312], [8.597, 0.003, 23.9], [-0.175, 8.953, 19.062], [5.092, 3.785, 22.516], [-0.154, 4.118, 24.321], [6.847, 7.924, 22.778], [3.426, 3.678, 19.03], [-0.157, 6.557, 24.246], [5.09, 6.512, 22.3], [9.96, 2.852, 16.948], [8.537, 6.374, 20.194], [5.101, 9.042, 22.497], [1.596, 6.517, 22.296], [-0.128, -0.16, 20.545], [3.366, 7.7, 20.621], [6.841, 1.299, 24.284], [-0.152, 9.355, 24.312], [-0.154, 1.298, 24.273], [8.547, 0.857, 20.288], [3.348, 7.925, 22.776], [6.841, 6.558, 24.255], [6.868, 3.731, 18.984], [5.897, 3.517, 14.486], [8.752, 5.106, 15.196], [6.718, 2.494, 20.68], [8.588, 6.514, 22.297], [6.851, 9.354, 24.317], [6.825, 7.588, 20.667], [1.808, 5.057, 18.293], [7.058, 2.944, 17.056], [1.596, 5.266, 23.885], [1.621, 2.533, 18.802], [6.841, 2.671, 22.809], [-0.098, 2.388, 20.642], [8.457, 1.347, 17.068], [8.594, 5.265, 23.887], [9.554, 7.829, 13.423], [9.532, 0.467, 15.63], [5.099, 0.003, 23.901], [1.6, 1.261, 22.321], [-0.202, 3.565, 18.914], [8.596, 9.042, 22.495], [1.599, 0.003, 23.898], [8.813, 7.664, 18.674], [1.587, 1.069, 20.167], [3.166, 8.859, 18.798], [4.799, 7.606, 18.431], [7.887, 6.144, 13.503], [7.947, 9.582, 14.722], [7.256, 7.624, 15.605], [3.521, 9.394, 16.883], [8.932, 6.644, 16.735], [5.16, 4.841, 18.682], [6.842, 0.463, 16.128], [8.566, 4.969, 18.491], [5.176, 2.155, 16.104], [3.464, -0.049, 19.988], [1.245, 10.087, 16.007], [5.99, 1.918, 12.396], [6.901, 5.168, 20.411], [8.565, 2.386, 18.989], [1.258, 6.835, 14.471], [1.388, 10.232, 18.416], [10.133, 3.313, 14.741], [4.82, 7.772, 16.231], [1.509, 7.711, 18.762], [2.335, 8.87, 14.295], [3.79, 1.367, 14.578]]}, "run_times": ["melt and quench of 2 cells with the learned potential PET-MAD, 64 runs (165 atoms): 2,091 to 6,829 s each on 4 vCPUs (AMD EPYC, Intel Xeon).", "r²SCAN relaxation in VASP, 128 runs (165 atoms): 1,042 to 4,880 s each on 16 vCPUs (AMD EPYC, Intel Xeon).", "HSE06 single point in VASP, 4 runs (165 atoms): 1,781 to 2,546 s each on 16 vCPUs (AMD EPYC)."]}